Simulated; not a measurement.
{"formula": "Mg4In15Ga", "space_group": "P4/mmm", "property": "electric field gradients and quadrupole couplings", "method": {"name": "r²SCAN", "program": "dft", "known_error": "In our tests on 74 crystals, 83 quadrupole couplings of various elements lay typically 10% from the measured ones, and within 25% four times in five, though small ones can be far off."}, "notes": ["The gradients are for atoms at rest. Vzz is the tensor's principal value of largest size. A coupling is the size of eQVzz/h, for the isotope's tabulated quadrupole moment Q (Stone, IAEA, INDC(NDS)-0833, 2021). A site's number counts its element's sites in the structure's order.", "Spin–orbit coupling is left out, which can move the gradients at and beside In. In our tests it moved some heavy elements' by next to nothing, and Bi's in Bi₂Se₃ by over half."], "caution": "Some of these results are doubtful; see the notes after them.", "values": {"sites": {"Mg1": {"Vzz_1e21_V_per_m2": null}, "Mg2": {"Vzz_1e21_V_per_m2": 0.03}, "In1": {"Vzz_1e21_V_per_m2": null}, "In2": {"Vzz_1e21_V_per_m2": 3.13, "asymmetry": 0.02, "isotope": "115In", "quadrupole_coupling_size_MHz": 58.4, "highest_NQR_line_MHz": 9.74}, "In3": {"Vzz_1e21_V_per_m2": 3.85, "asymmetry": 0.0, "isotope": "115In", "quadrupole_coupling_size_MHz": 71.9, "highest_NQR_line_MHz": 12.0}, "In4": {"Vzz_1e21_V_per_m2": 3.41, "asymmetry": 0.0, "isotope": "115In", "quadrupole_coupling_size_MHz": 63.6, "highest_NQR_line_MHz": 10.6}, "In5": {"Vzz_1e21_V_per_m2": null}, "In6": {"Vzz_1e21_V_per_m2": 3.07, "asymmetry": 0.0, "isotope": "115In", "quadrupole_coupling_size_MHz": 57.3, "highest_NQR_line_MHz": 9.56}, "Ga": {"Vzz_1e21_V_per_m2": 0.47, "asymmetry": 0.0, "Vzz_axis": "along c", "isotope": "69Ga", "quadrupole_coupling_size_MHz": 1.96, "highest_NQR_line_MHz": 0.981}}}, "structure": {"cell": {"a": 4.588, "c": 23.094}, "sites": [["Mg", "2g", 0, 0, 0.2002], ["Mg", "2g", 0, 0, 0.4], ["In", "1c", 0.5, 0.5, 0], ["In", "2e", 0, 0.5, 0.5], ["In", "2h", 0.5, 0.5, 0.2003], ["In", "2h", 0.5, 0.5, 0.4002], ["In", "4i", 0, 0.5, 0.0997], ["In", "4i", 0, 0.5, 0.3002], ["Ga", "1a", 0, 0, 0]], "relaxed_in": "r²SCAN", "starting_structure": "a calculated one from the Alexandria database"}, "ground_state": {"method": "r²SCAN", "program": "dft", "energy_above_hull_meV_per_atom": 32, "magnetic_order": "none"}, "notes_on_the_results": {"notes": ["In 10²¹ V/m², Vzz comes out as +0.02 (asymmetry 0.00) at Mg1, −1.12 (asymmetry 0.00) at In1 and +1.17 (asymmetry 0.06) at In5. That isn't given as a value, since it changes much with the k-points.", "At Ga, a coarser mesh of k-points changes the gradient by 16%.", "By Löwdin's projections, Ga's p orbital along the axis of Vzz holds 0.54 electrons, and the two across it 0.55 each on average. These counts move charge from anions to cations, so they compare only between sites with like neighbours, and to about 0.03 electron. In our tests an imbalance of under 0.2 electron followed the gradient poorly.", "At Mg2, In2, In3, In4 and In6, a coarser mesh of k-points may change the gradient by up to a quarter, or by 0.04 × 10²¹ V/m² where it is small.", "At Mg2 the asymmetry comes out as 0.00, and 25Mg's coupling and highest NQR line as 0.14 and 0.042 MHz. Only Vzz is given as a value, and it shows only that the gradient is near zero, since in a metal so small a one may be mostly the k-mesh's noise."]}, "run_times": {"this_property": ["r²SCAN single point with electric field gradients, 2 runs (20 atoms): 15 s (256 k-points) and 24 s (392 k-points) on 16 vCPUs (AMD EPYC).", "r²SCAN single point (20 atoms, 400 k-points): 36 s on 16 vCPUs (AMD EPYC).", "Together these used 20 vCPU-minutes."]}}